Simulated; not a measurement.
{"formula": "La2Cu5Ga", "space_group": "Cmcm", "property": "optical response and colour of a metal", "method": {"name": "r²SCAN", "program": "dft", "known_error": "In our tests on 21 metals, its reflectance near 633 nm missed the measured one by 4 percentage points in the median, but by 19 to 28 in copper, TiN and AuAl₂, and in an earlier test by 38 in VN."}, "notes": ["The spectrum is that of independent particles, without local fields or spin–orbit coupling. The free electrons' damping isn't calculated, but taken as 0.1 eV. The transitions between bands are smeared by 0.1 eV, and their lifetimes, which would smooth peaks and dips, are left out.", "A reflectance is a flat surface's at normal incidence, and the colour is that of its mirror reflection in daylight. They and ε are means over polarisations. The film is free-standing and has that mean ε, and the sunlight is AM1.5G. The sphere is far smaller than the wavelength, and a value for a range is a mean over photon energy.", "r²SCAN puts the filled d bands of Cu too high, so any transitions from them begin too low, in a true metal by some tenths of an eV. r²SCAN misplaces the f levels of La, so the transitions from or to them are unreliable.", "The lowest plasmon is taken as the first energy at which ε₁ rises through zero with an ε₂ under 2, or under 5 if that zero is sharp. The strongest peak of energy loss can lie far higher. Over 8 eV ε₁ often grazes zero, so the plasmon can be many eV wide, and another zero could have counted. Its energy hasn't been tested against measurement."], "values": {"unscreened_plasma_energy_of_free_electrons_eV": 3.27, "least_unscreened_plasma_energy_over_polarisations_eV": 2.5, "polarisation_of_plasmon_and_onset": "along a", "lowest_plasmon_eV": 12.33, "interband_onset_eV": null, "reflectance_percent": {"450 nm": 52, "550 nm": 53, "633 nm": 62, "650 nm": 64}, "permittivity_at_633_nm": {"ε1": -8.3, "ε2": 14}, "interband_ε2": {"0.5 eV": 100, "0.75 eV": 59, "1 eV": 43, "1.25 eV": 31, "1.5 eV": 24, "2 eV": 13, "3 eV": 11, "5 eV": 6.0}, "plasmonic_quality_−ε1/ε2_at_633_nm": 0.61, "colour_CIELAB": {"L*": 79, "a*": 5, "b*": 2, "C*": 5}, "sunlight_absorbed_by_an_opaque_piece_percent": 35, "daylight_through_a_10_nm_film_percent": 33, "width_of_hyperbolic_range_eV": 0.0, "absorption_of_a_small_sphere_in_water_um2_per_um3": {"400 to 700 nm": 21, "700 to 1350 nm": 4.5}, "mean_interband_ε2_from_800_to_2500_nm": 46}, "structure": {"cell": {"a": 4.296, "b": 15.707, "c": 8.87}, "sites": [["La", "4a", 0, 0, 0], ["La", "4c", 0, 0.2113, 0.25], ["Cu", "4c", 0, 0.4027, 0.25], ["Cu", "8f", 0, 0.1757, 0.6137], ["Cu", "8f", 0, 0.345, 0.5168], ["Ga", "4c", 0, 0.5621, 0.25]], "relaxed_in": "r²SCAN", "starting_structure": "a calculated one from the Alexandria database"}, "ground_state": {"method": "r²SCAN", "program": "dft", "energy_above_hull_meV_per_atom": 54, "magnetic_order": "none"}, "notes_on_the_results": {"notes": ["The free electrons' plasma energy is 3.27 eV (3.9 along a, 2.5 along b and 3.2 along c). The plasmon is given for light polarised along a, where the crystal conducts best. That polarisation's ε₁ first rises through zero at 4.79 eV, but with an ε₂ of 5.3 that is too damped to count as a plasmon. The lowest zero that is sharp, or has little loss, is the plasmon at 12.33 eV.", "For light polarised along a, the ε₂ of the transitions between bands is already over 1 at 0.3 eV, the lowest energy that is looked at, so no onset is given. A clear window, in which it stays under 1 just above the plasmon, is looked for only where the plasmon lies under 5 eV.", "At 633 nm, depending on the polarisation, it reflects 62% along a, 65% along b and 59% along c, a contrast of 6 points.", "The absorption of a small sphere of it in water has no strong, clear peak between 0.5 and 5 eV, but rises to 75 μm² per μm³ by 5 eV. The sphere's plasmon needs ε₁ near −3.5 and a small ε₂.", "From 4.80 eV to 4.93 eV, ε₁ is negative for one polarisation and positive for another. But to count as hyperbolic it has to be larger in size than ε₂ in both, and no such range is 0.05 eV wide. Within that stretch it comes nearest at 4.88 eV, where ε is 0.11 + 5.6i along a, −2.0 + 5.8i along b and −0.88 + 6.0i along c."]}, "run_times": {"this_property": ["r²SCAN single point with independent-particle optics (16 atoms, 240 k-points, 60-point k-mesh for the optics, 267 bands, k·p interpolation between the k-points): 2.4 min on 16 vCPUs (Intel Xeon)."]}}